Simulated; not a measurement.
{"formula": "Gd2Zr2O7", "space_group": "Fd-3m", "property": "a calculation that gave no result", "of": {"calculation": "magnetocrystalline anisotropy", "settings": {"functional": "r2SCAN", "self-consistent": true}}, "method": {"name": "magnetocrystalline anisotropy, for the crystal as relaxed in r²SCAN", "program": "dft"}, "notes": ["The remaining notes are on the crystal's structure and ground state.", "The gap in r²SCAN is typically 20 to 30% too narrow, by our tests.", "r²SCAN can choose the wrong magnetic order, or give one to a crystal that really has none."], "caution": "The crystal's structure or ground state is in some doubt; see the notes after the results.", "structure": {"origin_choice": 2, "cell": {"a": 10.572}, "sites": [["Gd", "16c", 0, 0, 0], ["Zr", "16d", 0.5, 0.5, 0.5], ["O", "8a", 0.125, 0.125, 0.125], ["O", "48f", 0.4121, 0.125, 0.125]], "relaxed_in": "r²SCAN", "starting_structure": "a calculated one from the Materials Project"}, "ground_state": {"method": "r²SCAN", "program": "dft", "energy_above_hull_meV_per_atom": 19, "magnetic_order": "antiferromagnetic"}, "notes_on_the_results": {"notes": ["The anisotropy is not settled, since the spins' response to spin–orbit coupling comes out unstable. An unstable response may be the method's fault, or the calculated collinear order may be no minimum.", "The remaining notes are on the crystal's structure and ground state.", "Learned potentials relaxed some other structures of this formula and put them higher, and DFT didn't calculate them, so one may still be lower."]}, "run_times": {"this_calculation": ["r²SCAN single point with force-theorem magnetic anisotropy, stopped by an error, 3 runs (22 atoms, 3×3×3 k-mesh, spin-polarised): 24 to 37 s each on 16 vCPUs (AMD EPYC), summing to 88 s."]}}